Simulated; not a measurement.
{"formula": "FrYbCuS3", "space_group": "Cmcm", "property": "orbital make-up of the electronic states", "method": {"name": "r²SCAN+rVV10, with Löwdin's projections of the states", "program": "our DFT code", "known_error": "In our tests on 61 crystals, our DFT code and VASP agreed within 0.05 eV on a centre and 1 point on a share nine times in ten, but another choice of orbitals often changes a share by 10 to 60% of itself, and typically moves a centre by 0.1 eV, or by 0.3 for an early metal's d and 0.7 for a metal's p."}, "notes": ["Our DFT code projects the states on free atoms' orbitals, made orthogonal by Löwdin's method, and our own script averages over energy, so counts and shares are approximate.", "A shell's centre is the mean energy of the middle 80% of its filled states, over all its element's atoms, and its marks are the means around their 10% and 90% points. Its count includes its share of the bonds, so a formally empty shell has one too.", "Energies are from the Fermi level, and states are counted down to −12 eV, or −17 for Yb 5d and S 3p. A shell may have gaps between its marks, so its centre is a mean and needn't be a level. Weight in a distant band can pull a mark far out, and the centre too.", "Densities of states are of both spins, and are converged to about 5%, except beside narrow peaks and in dips. Those at the Fermi level are averaged over about 0.1 eV, so beside a steep edge they take in its tail.", "The empty d shell of Fr isn't projected on, though those of Ca, Sr and Ba are. So the other atoms' figures take in part of that weight, and can read up to about a fifth higher than they would beside one of those three.", "The rest of the states lies in shells that aren't named, such as most elements' outer s, or in no orbital, as between the atoms. Most metals' empty p shells aren't projected on, so their neighbours' counts and shares take in part of that weight.", "The d shell of Yb is wide enough to take in part of the neighbours' states, so its weight in the filled states and at the Fermi level can be too high.", "These states are calculated without spin–orbit coupling, which would split Yb 4f.", "The remaining notes are on the crystal's structure and ground state.", "Nearly all the compounds of Fr from which the hull is built are copies of like elements' compounds, so a missing competing phase is likelier than usual.", "r²SCAN binds trivalent Yb too weakly, by about 0.6 eV for each Yb atom beyond its usual error, and divalent YbCl₂ by 0.4, in our tests against measurement. It also puts Yb's filled 4f levels too high, which narrows the gap of a compound of divalent Yb or closes it.", "r²SCAN+rVV10 can give a metal moments that are too large, or that the real one lacks, and can choose the wrong order."], "caution": "The crystal's structure or ground state is in some doubt; see the notes after the results.", "structure": {"cell": {"a": 3.918, "b": 15.3, "c": 10.401}, "sites": [["Fr", "4c", 0, 0.2649, 0.25], ["Yb", "4a", 0, 0, 0], ["Cu", "4c", 0, 0.545, 0.25], ["S", "4c", 0, 0.9621, 0.25], ["S", "8f", 0, 0.3855, 0.5582]], "relaxed_in": "r²SCAN+rVV10", "starting_structure": "a guess, made by putting other elements into another crystal's structure, with its cell estimated from like compounds, by learned potentials and a fit to DFT's volumes"}, "values": {"filled_shells": {"Yb 5d": {"electrons_per_atom": 2.1, "centre_eV": null, "lower_mark_eV": null, "upper_mark_eV": -1.0}, "Yb 4f": {"electrons_per_atom": 13.3, "centre_eV": -1.34, "lower_mark_eV": -2.0, "upper_mark_eV": -0.6}, "Cu 3d": {"electrons_per_atom": 9.5, "centre_eV": -2.56, "lower_mark_eV": -3.8, "upper_mark_eV": -0.7}, "S 3p": {"electrons_per_atom": 4.8, "centre_eV": -2.21, "lower_mark_eV": -4.1, "upper_mark_eV": -0.4}}, "states_at_the_fermi_level_per_eV_per_atom": 0.5, "mean_states_per_eV_per_atom_in_ranges_from_the_fermi_level": {"−1.5 to 0 eV": 1.71, "−0.3 to 0 eV": 0.94, "0 to 0.3 eV": 0.55, "0 to 1.5 eV": 0.22}, "shares_at_the_fermi_level_percent": {"S 3p": 53, "Yb 4f": 24, "Cu 3d": 18, "Yb 5d": 2, "the rest": 3}, "states_at_the_fermi_level_per_eV_per_atom_of_its_element": {"Yb 5d": 0.051, "Yb 4f": 0.72, "Cu 3d": 0.55, "S 3p": 0.53}}, "ground_state": {"method": "r²SCAN+rVV10", "program": "our DFT code", "energy_above_hull_meV_per_atom": 18, "magnetic_order": "antiferromagnetic", "kind_of_order_is_decided_in_this_method": false}, "notes_on_the_results": {"notes": ["Part of Yb 5d lies far down, among the s bands, which pull its lower mark down to −12.2 eV, and can pull its centre too, which comes out at −4.84 eV, so neither is given as a value.", "Within 1.5 eV of the Fermi level the density of states, per eV and atom and averaged over about 0.1 eV, is highest (4.32) at the lower end of that range. Within 1.5 eV of the Fermi level it is lowest (0.000) at the upper end of that range.", "The remaining notes are on the crystal's structure and ground state.", "The magnetic order is undecided, since the lowest states are too close to rank with confidence.", "With an open 4f shell on Yb, the crystal may really have a gap: in our tests r²SCAN left none in NaYbS₂, to which HSE06 gave 2.2 eV.", "Spin–orbit coupling takes the ground state's density of states at the Fermi level from 0.50 to 0.62 per eV per atom."]}, "run_times": {"this_property": ["Our DFT code, r²SCAN+rVV10 single point with density of states (24 atoms, 108 k-points, 595-point k-mesh for the density of states, spin-polarised): 5.3 min on 16 vCPUs (Intel Xeon)."]}}